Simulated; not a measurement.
{"formula": "Ti2Cu3Si", "space_group": "P6_3/mmc", "property": "optical response and colour of a metal", "method": {"name": "r²SCAN", "program": "dft", "known_error": "In our tests on 21 metals, its reflectance near 633 nm missed the measured one by 4 percentage points in the median, but by 19 to 28 in copper, TiN and AuAl₂, and in an earlier test by 38 in VN."}, "notes": ["The spectrum is that of independent particles, without local fields or spin–orbit coupling. The free electrons' damping isn't calculated, but taken as 0.1 eV. The transitions between bands are smeared by 0.1 eV, and their lifetimes, which would smooth peaks and dips, are left out.", "A reflectance is a flat surface's at normal incidence, and the colour is that of its mirror reflection in daylight. They and ε are means over polarisations. The film is free-standing and has that mean ε, and the sunlight is AM1.5G. The sphere is far smaller than the wavelength, and a value for a range is a mean over photon energy. The dip is the lowest clear local minimum from 390 to 750 nm, and its place is only rough.", "r²SCAN puts the filled d bands of Cu too high, so any transitions from them begin too low, in a true metal by some tenths of an eV. These are the figures of the magnetic order that is given, and can change much with that order. The plasma energy and colour can be far off if the moments are false.", "The lowest plasmon is taken as the first energy at which ε₁ rises through zero with an ε₂ under 2, or under 5 if that zero is sharp. The strongest peak of energy loss can lie far higher. Over 8 eV ε₁ often grazes zero, so the plasmon can be many eV wide, and another zero could have counted. Its energy hasn't been tested against measurement.", "The remaining notes are on the crystal's structure and ground state.", "r²SCAN can give a metal moments that are too large, or that the real one lacks, and can choose the wrong order."], "values": {"unscreened_plasma_energy_of_free_electrons_eV": 3.4, "least_unscreened_plasma_energy_over_polarisations_eV": 3.1, "polarisation_of_plasmon_and_onset": "along c", "lowest_plasmon_eV": 16.96, "interband_onset_eV": null, "reflectance_percent": {"450 nm": 55, "550 nm": 53, "633 nm": 54, "650 nm": 53}, "permittivity_at_633_nm": {"ε1": 1.5, "ε2": 21}, "dip_in_reflectance": {"wavelength_nm": 500, "reflectance_percent": 51}, "interband_ε2": {"0.5 eV": 69, "0.75 eV": 48, "1 eV": 43, "1.25 eV": 31, "1.5 eV": 23, "2 eV": 21, "3 eV": 12, "5 eV": 8.1}, "colour_CIELAB": {"L*": 78, "a*": 2, "b*": -1, "C*": 2}, "sunlight_absorbed_by_an_opaque_piece_percent": 42, "daylight_through_a_10_nm_film_percent": 23, "width_of_hyperbolic_range_eV": 0.0, "absorption_of_a_small_sphere_in_water_um2_per_um3": {"400 to 700 nm": 16, "700 to 1350 nm": 5.5}, "mean_interband_ε2_from_800_to_2500_nm": 41}, "structure": {"cell": {"a": 4.868, "c": 7.753}, "sites": [["Ti", "4f", "1/3", "2/3", 0.0603], ["Cu", "6h", 0.8307, 0.6614, 0.25], ["Si", "2a", 0, 0, 0]], "relaxed_in": "r²SCAN", "starting_structure": "a calculated one from the Alexandria database"}, "ground_state": {"method": "r²SCAN", "program": "dft", "energy_above_hull_meV_per_atom": 11, "magnetic_order": "ferromagnetic"}, "notes_on_the_results": {"notes": ["The free electrons' plasma energy is 3.40 eV (3.1 across c and 3.9 along c). The plasmon is given for light polarised along c, where the crystal conducts best. That polarisation's ε₁ first rises through zero at 1.81 eV, but with an ε₂ of 19 that is too damped to count as a plasmon. The lowest zero that is sharp, or has little loss, is the plasmon at 16.96 eV.", "For light polarised along c, the ε₂ of the transitions between bands is already over 1 at 0.3 eV, the lowest energy that is looked at, so no onset is given. A clear window, in which it stays under 1 just above the plasmon, is looked for only where the plasmon lies under 5 eV.", "At 633 nm, by axis, ε is 2.4 + 22i across c and −0.21 + 20i along c.", "The absorption of a small sphere of it in water has no strong, clear peak between 0.5 and 5 eV, but rises to 54 μm² per μm³ by 5 eV. The sphere's plasmon needs ε₁ near −3.5 and a small ε₂.", "From 4.07 eV to 5.03 eV, ε₁ is negative for one polarisation and positive for another, and that is the widest of several such stretches. But to count as hyperbolic it has to be larger in size than ε₂ in both, and no such range is 0.05 eV wide. Within that stretch it comes nearest at 4.76 eV, where ε is −1.2 + 7.8i across c and 1.2 + 8.0i along c."]}, "run_times": {"this_property": ["r²SCAN single point with independent-particle optics (12 atoms, 700 k-points, 161 bands, k·p interpolation between the k-points, spin-polarised): 74 s on 16 vCPUs (AMD EPYC)."]}}